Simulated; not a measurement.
{"formula": "YbPdAuSi2", "space_group": "I-4m2", "property": "relaxed structure and formation energy", "method": {"name": "r²SCAN", "program": "our DFT code", "known_error": "On alloys and other crystals with few anions or none in our tests, it missed measured formation enthalpies by 0.05 eV per atom and volumes by 1.5% on average. Its competing phases and elements may have used any of our builds. Put on one zero, their energies agreed within 0.13 meV per atom in nine of ten, but about one magnetic run in fifty ended in another state."}, "notes": ["A learned potential took the relaxation's first steps, and DFT finished it. No distortion of lower symmetry was looked for, except any that an order of spins or orbitals brings, so the crystal may be unstable against one.", "The values with spin–orbit coupling rest on a further run, with no atom moved. All the others leave it out. In our tests on six compounds, our DFT code and VASP differed by 0.01 eV per atom on average in the coupling's effect on the formation energy.", "The hull is built from a list of measured and predicted phases of these elements, in the same method. Most of those were relaxed by a learned potential and then loosely by DFT, which in a few left the potential's cell as it was.", "In our tests the cohesive energies of 22 transition metals missed by 0.4 eV per atom on average, and a compound carries its elements' errors in proportion.", "The states at the Fermi level are averaged over about 0.1 eV.", "The formation energy is relative to fcc Yb, fcc Pd (ferromagnetic in r²SCAN, unlike the real metal; the moments lower that metal by about 10 meV per Pd atom), fcc Au and diamond Si.", "Our list of phases has no other structure of this formula, so none was compared.", "r²SCAN binds trivalent Yb too weakly, by about 0.6 eV for each Yb atom beyond its usual error, and divalent YbCl₂ by 0.4, in our tests against measurement. It also puts Yb's filled 4f levels too high, which narrows the gap of a compound of divalent Yb or closes it."], "caution": "Some of these results are doubtful; see the notes after them.", "values": {"formation_energy_eV_per_atom": -0.723, "energy_above_hull_meV_per_atom": 0, "cohesive_energy_eV_per_atom": 4.5, "band_gap_eV": 0.0, "states_at_fermi_level_per_eV_per_atom": 0.6, "unenhanced_sommerfeld_coefficient_mJ_per_K2_per_mol_of_atoms": 1.41, "density_g_per_cm3": 10.02, "volume_Å3_per_atom": 17.65, "magnetic_order": "none", "formation_energy_with_spin_orbit_eV_per_atom": -0.744, "band_gap_with_spin_orbit_eV": 0.0, "states_at_fermi_level_with_spin_orbit_per_eV_per_atom": 1.11, "dimensions_of_bonding": 3, "is_polar": false, "nearest_neighbours_Å": {"Si–Si": 2.3, "Au–Si": 2.5, "Pd–Si": 2.5, "Yb–Si": 3.19}, "neighbours": {"Yb": "8 Si at 3.19 Å, 4 Pd at 3.26 Å and 4 Au at 3.26 Å", "Pd": "4 Si at 2.50 Å, 4 Au at 2.97 Å and 4 Yb at 3.26 Å", "Au": "4 Si at 2.50 Å, 4 Pd at 2.97 Å and 4 Yb at 3.26 Å", "Si": "1 Si at 2.30 Å, 2 Pd at 2.50 Å, 2 Au at 2.50 Å and 4 Yb at 3.19 Å"}, "lowest_mixture_of_other_formulas": [{"formula": "Yb2Pd3AuSi4", "space_group": "P-4m2", "share_of_atoms": 0.667, "formation_energy_eV_per_atom": -0.802, "structure_is_by_analogy": true}, {"formula": "YbAu2Si2", "space_group": "I4/mmm", "share_of_atoms": 0.333, "formation_energy_eV_per_atom": -0.552, "structure_is_from": "the Materials Project"}], "energy_above_that_mixture_meV_per_atom": -4}, "structure": {"cell": {"a": 4.205, "c": 9.985}, "sites": [["Yb", "2a", 0, 0, 0], ["Pd", "2c", 0, 0.5, 0.25], ["Au", "2d", 0, 0.5, 0.75], ["Si", "4e", 0, 0, 0.3849]], "relaxed_in": "r²SCAN", "before_relaxation": {"source": "a calculated one from the Open Quantum Materials Database", "space_group": "I-4m2", "cell": {"a": 4.279, "c": 9.876}, "sites": [["Yb", "2a", 0, 0, 0], ["Pd", "2c", 0, 0.5, 0.25], ["Au", "2d", 0, 0.5, 0.75], ["Si", "4e", 0, 0, 0.3827]]}}, "notes_on_the_results": {"notes": ["Weak moments appear on a coarse mesh of k-points, but not on the finest.", "Spin–orbit coupling's change in the states at the Fermi level is so large that it may come from a sharp peak in the density of states, and is then unreliable."]}, "run_times": {"relaxation_and_ground_state": ["The learned potential PET-MAD, first guess at the structure, which DFT may not use (5 atoms): 14 s on 4 vCPUs (Intel Xeon).", "Our DFT code, r²SCAN single point, 15 runs: from 12 s (5 atoms, 400 k-points, light settings) to 85 s (5 atoms, 1,152 k-points, spin-polarised) on 4 vCPUs (Intel Xeon), summing to 7.2 min.", "Our DFT code, r²SCAN single point, 2 runs (10 atoms, spin-polarised): 24 s (256 k-points, light settings) and 35 s (576 k-points) on 16 vCPUs (Intel Xeon).", "Our DFT code, r²SCAN relaxation, 3 runs (5 atoms): from 30 s (972 k-points, 5 steps) to 37 s (400 k-points, spin-polarised, 6 steps) on 4 vCPUs (Intel Xeon), summing to 1.7 min.", "Our DFT code, r²SCAN relaxation, 2 runs (5 steps): 12 s (5 atoms, 1,152 k-points) and 67 s (10 atoms, 576 k-points, spin-polarised) on 16 vCPUs (Intel Xeon).", "Our DFT code, r²SCAN single point with band energies (5 atoms, 512 k-points, bands at 210 k-points): 22 s on 4 vCPUs (Intel Xeon).", "Our DFT code, r²SCAN single point with density of states (5 atoms, 243 k-points, 1,944-point k-mesh for the density of states): 25 s on 4 vCPUs (Intel Xeon).", "Our DFT code, r²SCAN+SOC single point with density of states (5 atoms, 243 k-points, 1,944-point k-mesh for the density of states): 18 s on 16 vCPUs (Intel Xeon).", "Together these used 81 vCPU-minutes."]}}